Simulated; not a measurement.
{"formula": "BaInN", "space_group": "C2/m", "property": "electric field gradients and quadrupole couplings", "method": {"name": "r²SCAN+rVV10", "program": "dft", "known_error": "In our tests on 74 crystals, none a known magnet or with a U, 83 quadrupole couplings lay typically 10% from the measured ones, but small ones can be far off, and in four salts with nearly degenerate d orbitals Fe's Mössbauer splittings were mostly 1.6 to 3 times too large."}, "notes": ["The gradients are for atoms at rest. Vzz is the tensor's principal value of largest size. A coupling is the size of eQVzz/h, for the isotope's tabulated quadrupole moment Q (Stone, IAEA, INDC(NDS)-0833, 2021).", "Spin–orbit coupling is left out, which can move the gradients at and beside In. In our tests it moved some heavy elements' by next to nothing, and Bi's in Bi₂Se₃ by over half.", "The gradients are those of the magnetic state, whose order, uneven filling of the orbitals or slight distortion can give a site a gradient or an asymmetry that the structure's symmetry forbids. Where it makes a site's atoms differ, the largest is given. An NQR line leaves out the hyperfine field of that order, which would split it."], "caution": "Some of these results are doubtful; see the notes after them.", "values": {"sites": {"Ba": {"Vzz_1e21_V_per_m2": 9.85, "asymmetry": 0.91, "isotope": "137Ba", "quadrupole_coupling_size_MHz": 56.2, "highest_NQR_line_MHz": 31.7}, "In": {"Vzz_1e21_V_per_m2": 8.38, "asymmetry": 0.3, "Vzz_axis": "at 83° to its shortest bond (to In)", "isotope": "115In", "quadrupole_coupling_size_MHz": 156, "highest_NQR_line_MHz": 25.9}, "N": {"Vzz_1e21_V_per_m2": -2.09, "asymmetry": 0.89, "isotope": "14N", "quadrupole_coupling_size_MHz": 1.04, "highest_NQR_line_MHz": 1.01}}}, "structure": {"cell": {"a": 8.348, "b": 4.661, "c": 8.528, "beta": 106.39}, "sites": [["Ba", "4i", 0.0906, 0, 0.3167], ["In", "4i", 0.3316, 0, 0.9843], ["N", "4i", 0.4243, 0, 0.4694]], "relaxed_in": "r²SCAN+rVV10", "starting_structure": "a calculated one from the Alexandria database"}, "ground_state": {"method": "r²SCAN+rVV10", "program": "dft", "energy_above_hull_meV_per_atom": 82, "magnetic_order": "antiferromagnetic"}, "notes_on_the_results": {"notes": ["By Löwdin's projections, In's p orbital along the axis of Vzz holds 0.76 electrons, and the two across it 0.75 each on average. These counts move charge from anions to cations, so they compare only between sites with like neighbours, and to about 0.03 electron. In our tests an imbalance of under 0.2 electron followed the gradient poorly.", "At Ba and N, a coarser mesh of k-points may change the gradient by up to a quarter, or by 0.04 × 10²¹ V/m² where it is small.", "Where the asymmetry is near 1, Vzz's sign and axis say little.", "The remaining notes are on the crystal's structure and ground state.", "Only some starts reach its moments, and DFT often gives such a metal moments that the real one lacks, so this one's may not be real."]}, "run_times": {"this_property": ["r²SCAN+rVV10 single point with electric field gradients, 2 runs (12 atoms, spin-polarised): 41 s (288 k-points) and 57 s (640 k-points) on 16 vCPUs (AMD EPYC).", "r²SCAN+rVV10 single point (12 atoms, 288 k-points, spin-polarised): 40 s on 16 vCPUs (AMD EPYC).", "Together these used 37 vCPU-minutes."]}}